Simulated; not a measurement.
{"layers_of": "CN", "formula": "CN", "series": "Only the coverage changes.", "face": "D0₂₃-ZrAl₃(110)", "about": "Part of a network of reactions for the thermal atomic layer deposition of ZrAl3 on itself. The slab was cut from the crystal at rev-vdW-DF2's lattice (a = 4.007, c = 17.296 Å), and is 8.6 Å thick, with its lowest 57% of atoms held and Al outermost. In rev-vdW-DF2 it had the lowest surface energy of 26 endings of 5 low-index faces that aren't polar, each in its smallest cell, at chemical potentials midway between those of the film's equilibria with its two neighbouring solids. In rev-vdW-DF2's tests of this slab with Cl, CO and an adatom, a finer k-mesh than the energies' moved an energy of adsorption by up to 0.03 eV (1.9%), a wider cell (where the site was the same) by 0.01 eV (0.7%), and more held layers by 0.05 eV (3.6%), where the percentages are of those energies' mean size. The film is taken to be this form of the crystal, though it may grow in another, or be amorphous.", "method": "Plane-wave PAW DFT in our DFT code. rev-vdW-DF2 made the structures and vibrations, from starts that learned potentials proposed, and r²SCAN+rVV10, optB88-vdW and RPBE are single points on those structures. optB88-vdW is close kin to rev-vdW-DF2, so their agreement shows little. RPBE has no dispersion, so it binds large fragments too weakly, to the slab and to each other. A star marks what is adsorbed. Energies are electronic, with no zero-point energy unless they say so. PET-MAD ran with D3 dispersion. The slab is Al66Zr18, with its lowest 48 atoms held, in a cell of 1.47 nm² by 25 Å, with a dipole correction. Its k-mesh is 2×2 shifted for structures and 3×3 shifted for energies, which are extrapolated from a Gaussian smearing of 0.2 eV. Each energy had a search for lower electronic states. rev-vdW-DF2's also tested for a magnet, and the other methods have spin only where it found one. Each layer is the lowest that was found with every copy whole and touching the slab, and with no atom of the slab over about 1.8 Å from its site. It has to repeat with the cell, so an order that doesn't fit is missed. Copies may not come within bonding distance, of about 1.25 single bonds, except by metal, Si or B atoms, or as bare P. Nothing here tests a layer against breaking up, or against a compound of the film.", "known_errors": ["Against 9 binding energies of H, O and small molecules on Ru, Rh and Ir, derived from measurements, the mean absolute error was 0.33 eV (29% of the mean size) in rev-vdW-DF2, 0.49 (43%) in r²SCAN+rVV10, 0.33 (29%) in optB88-vdW and 0.29 (25%) in RPBE. In rev-vdW-DF2, all of them were too strong. RPBE's error is mostly that of NH₃ and two alkanes, which it binds too weakly or not at all. In rev-vdW-DF2, 7 differences between them of over 0.2 eV (0.61 on average) were 25% off, and 100% had the right sign. So rev-vdW-DF2 missed our pass mark (0.2 eV and 25%, with differences under 50% off and 85% right in sign). Trends between faces are barely tested. No measured case had a halogen, a precursor or a large ligand, or was on Mo or a compound.", "Against the 7 densest layers seen in vacuum on Ru and Rh, the mean absolute error was 0.10 of a layer (17% of the mean size) in rev-vdW-DF2, 0.14 (23%) in r²SCAN+rVV10, 0.10 (17%) in optB88-vdW and 0.08 (14%) in RPBE. Ours end where one more molecule binds by under 30 kT, partly at assumed temperatures, and Cl's and Br's were 56% and 31% too dense in rev-vdW-DF2, though slow sticking may limit the measured ones. Against 2 measured falls of binding with coverage on Ru, the mean absolute error was 0.18 eV (41% of the mean size) in rev-vdW-DF2, 0.15 (34%) in r²SCAN+rVV10, 0.18 (40%) in optB88-vdW and 0.07 (16%) in RPBE. So rev-vdW-DF2 met our pass mark (20% in the layers, and 0.2 eV and 50% in the falls). No measured case was of a large ligand, or on Mo or a compound.", "For 42 random fragments and faces, a search twice as long from another seed differed by 0.010 eV a copy on average over 216 counts (4% of their mean change with coverage), and 0.24 at worst, where no atom of the slab had moved by over 0.8 Å. Where one had, it was 0.037 eV a copy on average over 69 counts (11% of their mean change with coverage), and 0.23 at worst.", "In 54 random cases with no spin in the narrower cells, VASP's r²SCAN+rVV10 gave the changes in a copy's mean energy with coverage within 0.011 eV of this program's on average (2.4% of their mean size), and 0.05 eV at worst."], "search": "At each count the learned potential PET-MAD began 80 to 112 relaxations, of ordered and random arrangements and of changes to the lowest. Another learned potential also ranked the lowest, with short anneals. DFT relaxed up to 5 of each count, and a lower one may exist.", "reaction": "CH4(g) + NH3(g) → CN* + 3.5 H2(g)", "how_to_read": "A further copy's energy is the mean for those added since the row before. Structures have z from the clean slab's highest atom. Only the last listed copy vibrates, with everything else still, and it needn't be a typical one.", "clean_face_in_rev-vdW-DF2": {"sides_Å": [[12.13, 0.0], [-0.21, 12.12]], "repeats_of_its_smallest_cell": 3, "work_function_eV": 4.21, "highest_atoms_Å": "Zr 9.42 6.63 -1.50; Zr 5.44 2.59 -1.50; Zr 1.26 10.68 -1.50; Zr 10.65 1.44 -1.50; Zr 6.47 9.53 -1.50; Zr 2.50 5.49 -1.50; Al 0.51 3.47 -1.13; Al 8.45 11.56 -1.13; Al 4.48 7.51 -1.12; Al 7.44 4.61 -1.13; Al 3.46 0.57 -1.13; Al 11.41 8.65 -1.13; Al 4.97 5.06 0.00; Al 1.00 1.02 0.00; Al 8.94 9.10 0.00; Al 6.94 7.06 0.00; Al 2.97 3.02 0.00; Al 10.91 11.10 0.00; Al 12.02 6.06 -0.31; Al 8.05 2.02 -0.31; Al 3.87 10.10 -0.31; Al 10.03 4.04 -0.31; Al 5.85 12.12 -0.31; Al 1.88 8.08 -0.31"}, "layers": [{"copies": 1, "per_nm²": 0.7, "each_further_copy_eV": {"rev-vdW-DF2": 1.96, "r²SCAN+rVV10": 2.24, "optB88-vdW": 1.79, "RPBE": 2.33, "range": "0.54 eV, 26% of their mean size (0.45 eV without RPBE)", "signs": "agree"}, "in_rev-vdW-DF2": {"copies_by_their_bonds": {"C to 2 Al; N to 1 Al": 1}, "bonds_to_the_slab_Å": {"C–Al": "2.00 to 2.39", "N–Al": "2.03"}, "mean_bader_charge_e": -1.14, "work_function_eV": 4.39, "largest_move_of_a_slab_atom_Å": 0.25, "the_last_copy's_wavenumbers_cm-1": "99 241 287 316 339 1945", "structure_Å": "C 1.79 1.82 1.55; N 2.57 2.61 1.98"}}, {"copies": 4, "per_nm²": 2.7, "each_further_copy_eV": {"rev-vdW-DF2": 1.96, "r²SCAN+rVV10": 2.4, "optB88-vdW": 1.82, "RPBE": 2.68, "range": "0.86 eV, 39% of their mean size (0.58 eV without RPBE)", "signs": "agree"}, "mean_of_all_copies_eV": {"rev-vdW-DF2": 1.96, "r²SCAN+rVV10": 2.36, "optB88-vdW": 1.81, "RPBE": 2.59}, "in_rev-vdW-DF2": {"copies_by_their_bonds": {"C to 2 Al and 1 Zr; N to 2 Al and 1 Zr": 3, "C to 2 Al; N to 1 Al": 1}, "bonds_to_the_slab_Å": {"C–Al": "2.00 to 2.52", "C–Zr": "2.33 to 2.35", "N–Al": "1.93 to 2.04", "N–Zr": "2.25 to 2.28"}, "to_the_nearest_other_copy_Å": "3.05 to 5.46", "mean_bader_charge_e": -2.38, "work_function_eV": 4.67, "largest_move_of_a_slab_atom_Å": 0.71, "the_last_copy_is_bonded": "C to 2 Al; N to 1 Al", "the_last_copy's_wavenumbers_cm-1": "111 225 274 329 384 2010", "structure_Å": "C 6.11 1.95 0.56; N 5.13 2.92 0.63; C 1.99 10.09 0.60; N 1.07 11.13 0.64; C 10.02 5.92 0.59; N 8.96 6.81 0.63; C 9.91 9.68 1.60; N 10.55 10.56 2.05"}}, {"copies": 6, "per_nm²": 4.1, "mean_of_all_copies_eV": {"rev-vdW-DF2": 1.96, "r²SCAN+rVV10": 2.34, "optB88-vdW": 1.8, "RPBE": 2.63}, "in_rev-vdW-DF2": {"copies_by_their_bonds": {"C to 2 Al and 1 Zr; N to 2 Al and 1 Zr": 4, "C to 1 Al; N to 1 Al": 1, "C to 2 Al and 1 Zr; N to 1 Al": 1}, "bonds_to_the_slab_Å": {"C–Al": "1.98 to 2.50", "C–Zr": "2.25 to 2.40", "N–Al": "1.91 to 1.99", "N–Zr": "2.25 to 2.33"}, "to_the_nearest_other_copy_Å": "2.85 to 3.25", "work_function_eV": 4.65, "largest_move_of_a_slab_atom_Å": 1.14, "the_last_copy_is_bonded": "C to 2 Al and 1 Zr; N to 2 Al and 1 Zr", "the_last_copy's_wavenumbers_cm-1": "352 390 421 468 523 1007", "structure_Å": "C 10.22 10.12 1.52; N 9.29 9.53 1.95; C 6.38 8.22 0.42; N 5.11 8.68 0.19; C 10.01 5.94 0.62; N 8.88 6.77 0.73; C 6.23 1.92 0.56; N 5.18 2.82 0.72; C 2.64 4.55 0.72; N 2.71 3.86 1.71; C 2.02 10.00 0.64; N 1.08 11.03 0.63"}}, {"copies": 8, "per_nm²": 5.4, "mean_of_all_copies_eV": {"rev-vdW-DF2": 2.08, "r²SCAN+rVV10": 2.42, "optB88-vdW": 1.92, "RPBE": 2.74}, "in_rev-vdW-DF2": {"copies_by_their_bonds": {"C to 2 Al and 1 Zr; N to 2 Al and 1 Zr": 5, "C to 2 Al; N to 1 Al": 2, "C to 2 Al and 1 Zr; N to 1 Al and 1 Zr": 1}, "bonds_to_the_slab_Å": {"C–Al": "1.94 to 2.53", "C–Zr": "2.22 to 2.46", "N–Al": "1.88 to 2.13", "N–Zr": "2.29 to 2.44"}, "to_the_nearest_other_copy_Å": "2.64 to 3.07", "work_function_eV": 4.74, "largest_move_of_a_slab_atom_Å": 0.89, "the_last_copy_is_bonded": "C to 2 Al; N to 1 Al", "the_last_copy's_wavenumbers_cm-1": "95 227 251 301 353 1996", "structure_Å": "C 9.28 0.74 0.42; N 10.35 0.11 0.56; C 10.03 5.92 0.65; N 8.91 6.77 0.72; C 2.02 9.96 0.64; N 1.02 10.96 0.78; C 6.40 8.23 0.43; N 5.13 8.70 0.22; C 12.23 1.93 0.22; N 11.41 2.93 0.23; C 10.27 9.76 1.80; N 9.23 9.31 2.14; C 5.28 2.94 0.60; N 6.16 1.92 0.63; C 2.75 2.05 1.82; N 2.35 1.14 2.47"}}, {"copies": 10, "per_nm²": 6.8, "mean_of_all_copies_eV": {"rev-vdW-DF2": 2.08, "r²SCAN+rVV10": 2.42, "optB88-vdW": 1.91, "RPBE": 2.79}, "in_rev-vdW-DF2": {"copies_by_their_bonds": {"C to 2 Al and 1 Zr; N to 2 Al and 1 Zr": 5, "C to 2 Al; N to 1 Al": 1, "C to 1 Al; N to 1 Al": 1, "C to 1 Al and 1 Zr; N to 1 Al and 1 Zr": 1, "C to 2 Al and 1 Zr; N to 1 Al and 1 Zr": 1, "C to 3 Al and 1 Zr; N to 2 Al and 1 Zr": 1}, "bonds_to_the_slab_Å": {"C–Al": "1.93 to 2.41", "C–Zr": "2.27 to 2.51", "N–Al": "1.87 to 2.06", "N–Zr": "2.28 to 2.53"}, "to_the_nearest_other_copy_Å": "2.67 to 3.12", "work_function_eV": 4.63, "largest_move_of_a_slab_atom_Å": 1.17, "the_last_copy_is_bonded": "C to 2 Al and 1 Zr; N to 2 Al and 1 Zr", "the_last_copy's_wavenumbers_cm-1": "324 434 447 519 579 1049", "structure_Å": "C 5.56 11.65 1.44; N 4.73 11.13 2.10; C 10.20 9.94 1.83; N 9.20 9.45 2.22; C 11.82 1.92 0.71; N 10.96 2.79 0.69; C 2.85 7.00 0.38; N 3.51 5.99 0.69; C 8.71 0.80 0.00; N 9.79 -0.07 0.12; C 6.18 8.38 0.49; N 4.95 8.92 0.10; C 9.89 6.15 0.76; N 8.72 6.94 0.71; C 6.04 2.32 0.62; N 4.90 3.09 0.72; C 1.73 4.05 0.26; N 0.73 4.85 0.05; C 1.75 10.19 0.92; N 0.82 11.23 0.80"}}, {"copies": 12, "per_nm²": 8.2, "mean_of_all_copies_eV": {"rev-vdW-DF2": 2.14, "r²SCAN+rVV10": 2.47, "optB88-vdW": 1.97, "RPBE": 2.81}, "in_rev-vdW-DF2": {"copies_by_their_bonds": {"C to 2 Al and 1 Zr; N to 2 Al and 1 Zr": 4, "C to 1 Al; N to 1 Al": 2, "C to 2 Al; N to 1 Al": 2, "C to 3 Al and 1 Zr; N to 2 Al and 1 Zr": 2, "C to 1 Al and 1 Zr; N to 1 Al and 1 Zr": 1, "C to 2 Al and 1 Zr; N to 1 Al and 1 Zr": 1}, "bonds_to_the_slab_Å": {"C–Al": "1.94 to 2.54", "C–Zr": "2.20 to 2.50", "N–Al": "1.87 to 2.10", "N–Zr": "2.23 to 2.49"}, "to_the_nearest_other_copy_Å": "2.80 to 3.10", "work_function_eV": 4.71, "largest_move_of_a_slab_atom_Å": 1.54, "the_last_copy_is_bonded": "C to 1 Al; N to 1 Al", "the_last_copy's_wavenumbers_cm-1": "143 219 289 324 357 2028", "structure_Å": "C 5.63 11.80 1.27; N 4.85 11.11 1.83; C 10.16 9.85 1.80; N 9.15 9.32 2.10; C 11.94 1.76 0.64; N 11.09 2.65 0.66; C 2.92 6.95 0.50; N 3.63 5.95 0.70; C 8.83 0.85 0.24; N 9.85 -0.08 0.14; C 6.31 8.18 0.38; N 5.07 8.76 0.10; C 10.04 5.99 0.68; N 8.91 6.81 0.65; C 6.43 2.65 0.27; N 5.22 3.30 0.56; C 1.85 3.84 0.12; N 0.84 4.70 0.06; C 1.79 10.02 0.89; N 0.84 11.05 0.83; C 2.62 1.35 2.08; N 3.35 2.16 2.52; C 7.42 4.98 2.41; N 7.86 3.90 2.55"}}, {"copies": 14, "per_nm²": 9.5, "mean_of_all_copies_eV": {"rev-vdW-DF2": 2.17, "r²SCAN+rVV10": 2.49, "optB88-vdW": 1.99, "RPBE": 2.85}, "in_rev-vdW-DF2": {"copies_by_their_bonds": {"C to 2 Al and 1 Zr; N to 2 Al and 1 Zr": 6, "C to 2 Al; N to 1 Al": 3, "C to 1 Al; N to 1 Al": 2, "C to 3 Al and 1 Zr; N to 2 Al and 1 Zr": 1, "C to 2 Al and 1 Zr; N to 1 Al and 1 Zr": 1, "C to 3 Al; N to 2 Al": 1}, "bonds_to_the_slab_Å": {"C–Al": "1.96 to 2.49", "C–Zr": "2.27 to 2.45", "N–Al": "1.84 to 2.25", "N–Zr": "2.21 to 2.41"}, "to_the_nearest_other_copy_Å": "2.68 to 3.00", "copies_under_a_slab_atom": 1, "work_function_eV": 4.71, "largest_move_of_a_slab_atom_Å": 1.66, "the_last_copy_is_bonded": "C to 2 Al; N to 1 Al", "the_last_copy's_wavenumbers_cm-1": "132 208 272 339 366 1998", "structure_Å": "C 6.17 2.15 0.67; N 5.13 3.03 0.76; C 6.34 8.30 0.38; N 5.14 8.87 0.11; C 10.17 6.30 0.68; N 9.12 7.18 0.75; C 1.94 1.21 2.49; N 2.97 1.65 2.15; C 1.94 3.98 0.35; N 1.08 4.91 0.30; C 10.65 1.18 2.44; N 9.60 1.71 2.44; C 5.61 11.59 1.29; N 4.76 11.07 1.92; C 9.84 10.00 1.85; N 8.75 9.67 2.17; C 8.78 0.78 -0.04; N 9.91 -0.07 0.01; C 1.64 10.17 0.92; N 0.57 11.12 0.82; C 12.16 2.12 0.13; N 11.21 3.10 0.01; C 3.17 7.00 0.31; N 3.90 5.98 0.53; C 7.35 4.95 0.36; N 8.22 4.08 1.07; C 5.93 5.63 2.74; N 6.72 6.44 3.08"}}, {"copies": 15, "per_nm²": 10.2, "mean_of_all_copies_eV": {"rev-vdW-DF2": 2.19, "r²SCAN+rVV10": 2.5, "optB88-vdW": 2.0, "RPBE": 2.82}, "in_rev-vdW-DF2": {"copies_by_their_bonds": {"C to 2 Al and 1 Zr; N to 2 Al and 1 Zr": 6, "C to 1 Al; N to 1 Al": 2, "C to 2 Al; N to 1 Al": 2, "C to 1 Al": 1, "C to 3 Al and 1 Zr; N to 2 Al and 1 Zr": 1, "C to 2 Al": 1, "C to 2 Al and 1 Zr; N to 1 Al and 1 Zr": 1, "C to 3 Al and 1 Zr; N to 3 Al and 1 Zr": 1}, "bonds_to_the_slab_Å": {"C–Al": "1.90 to 2.54", "C–Zr": "2.24 to 2.44", "N–Al": "1.86 to 2.13", "N–Zr": "2.27 to 2.51"}, "to_the_nearest_other_copy_Å": "2.49 to 3.23", "copies_under_a_slab_atom": 3, "mean_bader_charge_e": -1.98, "work_function_eV": 5.72, "largest_move_of_a_slab_atom_Å": 1.64, "the_last_copy_is_bonded": "C to 3 Al and 1 Zr; N to 3 Al and 1 Zr", "the_last_copy's_wavenumbers_cm-1": "287 398 467 554 697 957", "structure_Å": "C 11.11 2.86 0.12; N 11.70 1.70 0.56; C 9.97 1.14 2.64; N 9.06 1.87 2.55; C 9.59 6.00 0.72; N 8.55 6.92 0.64; C 5.64 5.32 3.11; N 6.22 5.58 4.09; C 8.53 0.82 -0.11; N 9.64 -0.05 0.12; C 5.82 2.16 1.06; N 4.83 2.97 1.04; C 0.19 7.07 2.11; N 0.81 7.84 2.76; C 1.84 4.18 0.43; N 0.90 4.99 0.08; C 5.54 11.71 1.37; N 4.72 11.23 2.07; C 2.36 1.48 1.93; N 2.87 1.79 2.94; C 10.09 10.35 2.13; N 9.24 9.54 2.08; C 1.58 10.39 1.01; N 0.60 11.37 0.79; C 6.06 8.42 0.55; N 4.90 9.07 0.14; C 2.93 7.08 0.35; N 3.64 6.06 0.68; C 6.42 4.73 -0.03; N 7.48 3.74 0.07"}}], "denser_layers": "With 16 copies PET-MAD's relaxations left no such layer: one of the slab's atoms left its site (54 starts); two copies came within bonding distance (10 starts). DFT didn't try that count. So the last row is where the search ended, and a real layer may saturate before or after it.", "unevenness": "In rev-vdW-DF2 these counts lie above patches of a thinner and a denser layer: 8 (0.34 eV a cell). Either the copies gather into islands, or the denser layer rebuilds the face, or the cell or the search missed a lower arrangement.", "lower_structures": ["In rev-vdW-DF2, with 8 in the cell, a start in which two copies came within bonding distance ended 0.98 eV a cell lower, so that layer is at best metastable.", "In rev-vdW-DF2, with 15 in the cell, a start in which one of the slab's atoms left its site ended 0.71 eV a cell lower, so that layer is at best metastable."], "whether_the_methods_agree_on_further_copies": {"margin_eV": 0.05, "on_each_member's_sign": {"agree": 2, "disagree": 0}, "on_each_pair's_order": {"agree": 0, "disagree": 0, "too_close_to_tell": 1}}, "doubts": ["Some of these results are doubtful; see the notes after them."], "notes_on_the_results": {"doubts": ["With 6, 8, 10, 12, 14, 15 in the cell, atoms of the slab move by up to 1.7 Å, which the listed structures don't show. So those energies include a lifting of atoms or a rebuilding of the face, which wasn't searched for itself. They can lie several eV a cell above the lowest, so no further copy's energy is listed between such a row and the next."]}, "run_times": ["a search for a fragment's layers with the learned potential PET-MAD (120 atoms): 3,791 s on 16 vCPUs (Intel Xeon).", "anneals by molecular dynamics, and relaxations with a learned potential, and not DFT, 8 runs (86 to 114 atoms): 89 to 138 s each on one shared H100.", "relaxations with a learned potential, and not DFT, 8 runs (86 to 114 atoms): 1 to 4 s each on one shared H100.", "rev-vdW-DF2 relaxation of a slab in our DFT code, 35 runs (84 to 114 atoms): 34 to 655 s each on 16 vCPUs (AMD EPYC, Intel Xeon).", "rev-vdW-DF2 single point on a slab in our DFT code, with a search for lower electronic states, 10 runs (84 to 114 atoms): 63 to 1,034 s each on 16 vCPUs (AMD EPYC, Intel Xeon).", "r²SCAN+rVV10 single point on a slab in our DFT code, with a search for lower electronic states, 9 runs (84 to 114 atoms): 99 to 254 s each on 16 vCPUs (AMD EPYC, Intel Xeon).", "optB88-vdW single point on a slab in our DFT code, with a search for lower electronic states, 9 runs (84 to 114 atoms): 35 to 176 s each on 16 vCPUs (AMD EPYC, Intel Xeon).", "RPBE single point on a slab in our DFT code, with a search for lower electronic states, 9 runs (84 to 114 atoms): 29 to 120 s each on 16 vCPUs (AMD EPYC, Intel Xeon).", "rev-vdW-DF2 force constants of an adsorbate by finite differences in our DFT code, 8 runs (86 to 114 atoms): 195 to 697 s each on 16 vCPUs (AMD EPYC, Intel Xeon)."]}